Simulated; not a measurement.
{"formula": "C10H16N2O9S3", "space_group": "P-1", "property": "band gap", "method": {"name": "HSE06, without phonons or spin–orbit coupling, but for the values that name the coupling", "program": "dft", "known_error": "In our tests on crystals of molecules or rare-gas atoms, HSE06's gap was 2 to 4.6 eV narrower than our G₀W₀'s and 3.8 narrower than one measured band gap, though 0.3 above one edge of absorption."}, "notes": ["Coordinates of k are in the reciprocal axes of the conventional cell."], "values": {"band_gap_eV": 5.27, "gap_type": "indirect, but nearly direct", "valence_top_at": "zone-boundary point k = (0.5, 0.5, 0)", "conduction_bottom_at": "Γ", "least_direct_gap_eV": 5.3, "least_direct_gap_at": "zone-boundary point k = (0.5, 0.5, 0.5)", "band_gap_with_spin_orbit_eV": 5.27}, "structure": {"cell": {"a": 7.865, "b": 8.413, "c": 12.648, "alpha": 74.84, "beta": 78.88, "gamma": 67.68}, "sites": [["C", "2i", 0.0287, 0.491, 0.167], ["C", "2i", 0.0416, 0.742, 0.5366], ["C", "2i", 0.1559, 0.7003, 0.3511], ["C", "2i", 0.2593, 1.0005, 0.0439], ["C", "2i", 0.2794, 0.7319, 0.2453], ["C", "2i", 0.2962, 0.8401, 0.4382], ["C", "2i", 0.3304, 0.7311, 0.7659], ["C", "2i", 0.3507, 0.5743, 0.1885], ["C", "2i", 0.3974, 0.1445, 0.6281], ["C", "2i", 0.4499, 0.765, 0.2616], ["H", "2i", 0.0207, 0.5492, 0.8933], ["H", "2i", 0.0356, 0.8298, 0.5875], ["H", "2i", 0.0703, 0.388, 0.8111], ["H", "2i", 0.0665, 0.3843, 0.238], ["H", "2i", 0.0953, 0.2312, 0.4843], ["H", "2i", 0.0966, 0.6052, 0.5792], ["H", "2i", 0.1605, 0.1112, -0.0051], ["H", "2i", 0.2568, 0.6386, 0.7904], ["H", "2i", 0.2637, 0.8405, 0.7019], ["H", "2i", 0.315, 0.89, 0.0027], ["H", "2i", 0.3223, 0.1131, 0.7075], ["H", "2i", 0.3086, 0.2635, 0.5787], ["H", "2i", 0.3441, 0.7745, 0.8364], ["H", "2i", 0.3651, 0.0387, 0.0635], ["H", "2i", 0.4433, 0.0377, 0.5849], ["H", "2i", 0.4704, 0.5872, 0.1305], ["O", "2i", 0.033, 0.0806, 0.85], ["O", "2i", 0.0519, 0.6219, 0.3566], ["O", "2i", 0.1021, 0.0725, 0.2345], ["O", "2i", 0.1772, 0.6812, 0.0087], ["O", "2i", 0.2916, 0.9057, 0.5137], ["O", "2i", 0.3409, 0.262, 0.3198], ["O", "2i", 0.3616, 0.3678, 0.0674], ["O", "2i", 0.4158, 0.2574, 0.8073], ["O", "2i", 0.4708, 0.4426, 0.3848], ["N", "2i", 0.1627, 0.7707, 0.4353], ["N", "2i", 0.4407, 0.8243, 0.3535], ["S", "2i", 0.1271, 0.9481, 0.168], ["S", "2i", 0.2296, 0.5286, 0.0969], ["S", "2i", 0.4497, 0.3735, 0.2964]], "relaxed_in": "r²SCAN+rVV10", "starting_structure": "a measured one from the Crystallography Open Database"}, "ground_state": {"method": "r²SCAN+rVV10", "program": "dft", "energy_above_hull_meV_per_atom": 245, "band_gap_eV": 4.08, "magnetic_order": "none"}, "notes_on_the_results": {"notes": ["Spin–orbit coupling doesn't change the gap in r²SCAN on this structure, and so is taken not to change HSE06's."]}, "run_times": {"this_property": ["HSE06 single point with band energies (80 atoms, 8 k-points, bands at 7 k-points): 28 s on 32 vCPUs (AMD EPYC).", "r²SCAN single point, 2 runs (80 atoms): 12 s (18 k-points) and 13 s (60 k-points) on 16 vCPUs.", "r²SCAN single point with band energies, 2 runs (80 atoms, 18 k-points): 28 s (bands at 66 k-points) and 39 s (bands at 95 k-points) on 16 vCPUs.", "r²SCAN+SOC single point with band energies (80 atoms, 18 k-points, with a search for the band edges over many further k-points): 28 s on 16 vCPUs (AMD EPYC).", "Together these used 47 vCPU-minutes.", "Of these, the runs added for a study of the band edges with spin–orbit coupling (methods run: r²SCAN, r²SCAN+SOC) used 32 vCPU-minutes.", "A calculation may also rest on runs that weren't added for it."]}}